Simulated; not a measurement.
{"formula": "Pd2InSn", "space_group": "Pmmn", "property": "orbital make-up of the electronic states", "method": {"name": "r²SCAN, with Löwdin's projections of the states", "program": "our DFT code", "known_error": "In our tests on 61 crystals, our DFT code and VASP agreed within 0.05 eV on a centre and 1 point on a share nine times in ten, but another choice of orbitals often changes a share by 10 to 60% of itself, and typically moves a centre by 0.1 eV, or by 0.3 for an early metal's d and 0.7 for a metal's p."}, "notes": ["Our DFT code projects the states on free atoms' orbitals, made orthogonal by Löwdin's method, and our own script averages over energy, so counts and shares are approximate.", "A shell's centre is the mean energy of the middle 80% of its filled states, over all its element's atoms, and its marks are the means around their 10% and 90% points. Its count includes its share of the bonds, so a formally empty shell has one too.", "Energies are from the Fermi level, and states are counted down to −12 eV, or −17 for In 5s, In 5p, Sn 5s and Sn 5p. A shell may have gaps between its marks, so its centre is a mean and needn't be a level. Weight in a distant band can pull a mark far out, and the centre too.", "Densities of states are of both spins, and are converged to about 5%, except beside narrow peaks and in dips. Those at the Fermi level are averaged over about 0.1 eV, so beside a steep edge they take in its tail.", "The rest of the states lies in shells that aren't named, such as most elements' outer s, or in no orbital, as between the atoms. Most metals' empty p shells aren't projected on, so their neighbours' counts and shares take in part of that weight.", "These states are calculated without spin–orbit coupling, which would split In 5p and Sn 5p."], "structure": {"origin_choice": 2, "cell": {"a": 4.049, "b": 5.583, "c": 7.136}, "sites": [["Pd", "4e", 0.25, 0.5002, 0.2443], ["In", "2a", 0.25, 0.25, 0.5783], ["Sn", "2b", 0.25, 0.75, 0.9173]], "relaxed_in": "r²SCAN", "starting_structure": "a calculated one from the Alexandria database"}, "values": {"filled_shells": {"Pd 4d": {"electrons_per_atom": 9.3, "centre_eV": -3.39, "lower_mark_eV": -4.9, "upper_mark_eV": -2.2}, "In 5s": {"electrons_per_atom": 1.3, "centre_eV": -5.38, "lower_mark_eV": -7.3, "upper_mark_eV": -1.4}, "In 5p": {"electrons_per_atom": 1.8, "centre_eV": -3.05, "lower_mark_eV": -6.8, "upper_mark_eV": -0.4}, "Sn 5s": {"electrons_per_atom": 1.5, "centre_eV": -7.36, "lower_mark_eV": -9.4, "upper_mark_eV": -1.8}, "Sn 5p": {"electrons_per_atom": 2.4, "centre_eV": -3.22, "lower_mark_eV": -6.1, "upper_mark_eV": -0.4}}, "states_at_the_fermi_level_per_eV_per_atom": 0.46, "mean_states_per_eV_per_atom_in_ranges_from_the_fermi_level": {"−1.5 to 0 eV": 0.37, "−0.3 to 0 eV": 0.41, "0 to 0.3 eV": 0.45, "0 to 1.5 eV": 0.38}, "shares_at_the_fermi_level_percent": {"Sn 5p": 36, "Pd 4d": 26, "In 5p": 23, "In 5s": 5, "Sn 5s": 4, "the rest": 6}, "states_at_the_fermi_level_per_eV_per_atom_of_its_element": {"Pd 4d": 0.24, "In 5s": 0.085, "In 5p": 0.43, "Sn 5s": 0.081, "Sn 5p": 0.65}}, "ground_state": {"method": "r²SCAN", "program": "our DFT code", "energy_above_hull_meV_per_atom": 46, "magnetic_order": "none"}, "notes_on_the_results": {"notes": ["Within 1.5 eV of the Fermi level the density of states, per eV and atom and averaged over about 0.1 eV, is highest (0.49) at +0.55 eV. Within 1.5 eV of the Fermi level it is lowest (0.27) at the upper end of that range.", "The remaining notes are on the crystal's structure and ground state.", "The crystal's relaxation began in space group P2_1/m with 8 atoms in the primitive cell, and ended within 0.03 Å of the higher symmetry of space group Pmmn.", "Another structure of this formula, one from Alexandria in space group P2_1/c, lies 22 meV per atom below the crystal."]}, "run_times": {"this_property": ["Our DFT code, r²SCAN single point with density of states (8 atoms, 315 k-points, 1,728-point k-mesh for the density of states): 20 s on 16 vCPUs (AMD EPYC)."]}}